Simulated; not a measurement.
{"formula": "MnCrF4", "space_group": "P2_1/c", "property": "lattice thermal conductivity", "of": {"temperature_K": 600}, "method": {"name": "the phonons' Boltzmann equation with three-phonon, four-phonon and isotope scattering but none by spins, and wave-like tunnelling between branches, on forces from r²SCAN+U", "program": "The DFT code, phono3py 4.13 and FourPhonon 1.3, with our own scripts for the force constants", "known_error": "In our tests near 300 K, some in PBEsol, crystals that were too anharmonic for this method or had imaginary modes came out at 0.3 to 4 times the measured value."}, "notes": ["The crystal is taken as perfectly ordered, and any mixing of its elements on one kind of site, as in a solid solution, would usually lower the conductivity, and greatly if their masses differ widely.", "The forces are those of the antiferromagnetic state that was calculated, at 0 K. Heat that the spins carry is left out, and so is their scattering of phonons. That scattering would lower the lattice's part, above all where the spins are disordered. In our test at 300 K, MnF₂, MnO and MnTe, and NiO and Fe₂O₃ with a U, came out at 0.7 to 1.4 times their measured conductivities, but Cr₂O₃ at 3.4 times.", "An element's sites are numbered in the order in which the structure lists them.", "Wavevectors q are in the reciprocal axes of the conventional cell.", "The remaining notes are on the crystal's structure and ground state.", "In our tests on five chlorides and bromides, the gap in r²SCAN with a U was up to 1.5 eV too narrow. We have tested no fluoride, whose gap may be several eV too narrow.", "r²SCAN+U can choose the wrong magnetic order, or give one to a crystal that really has none."], "caution": "Some of these results are doubtful; see the notes after them.", "structure": {"cell": {"a": 5.697, "b": 4.83, "c": 6.037, "beta": 109.39}, "sites": [["Mn", "2a", 0, 0, 0], ["Cr", "2d", 0.5, 0, 0.5], ["F", "4e", 0.1633, 0.186, 0.3437], ["F", "4e", 0.3364, 0.7068, 0.6189]], "relaxed_in": "r²SCAN+U (U = 1.7 eV on Mn and 1 eV on Cr)", "starting_structure": "a calculated one from the Alexandria database"}, "values": {"conductivity_W_per_m_K": null}, "ground_state": {"method": "r²SCAN+U", "program": "dft", "energy_above_hull_meV_per_atom": 15, "magnetic_order": "antiferromagnetic"}, "notes_on_the_results": {"notes": ["The conductivity isn't settled, since in displacements as large as thermal motion's at 600 K the cubic forces are 31.5% of the harmonic ones, and we trust force constants of the lattice at rest only up to 30%. The fitted force constants give no imaginary phonon.", "Its phonons' widths are on average 10.6% of their frequencies, where we trust this perturbation theory only up to 8%. The solution itself came to 1.93 W/(m K), as a mean over directions. That and the figures below may be far off, and count as no values. In our tests, crystals that were too anharmonic mostly came out at 0.4 to 0.9 times their measured conductivities, but CuI at 4 times. The force constants were fitted to the forces in 118 randomly displaced supercells, with Born charges found by perturbation theory with PBEsol+U, on the crystal as relaxed in that, with a U of 2.8 eV on Cr and 3.9 eV on Mn.", "By direction, the solution came to 2.51 W/(m K) along a, 1.70 along b and 1.53 along c, and its principal values are 1.52, 1.70 and 2.56. The lowest lies 6° from c.", "The heat capacity is 3.05 MJ/(m³ K). In displacements as large as classical thermal motion's, the cubic forces are 32% of the harmonic ones. The strongest bonds set that figure, which says little of a loosely held atom. Over all the modes, most of which carry little heat, the phonons' widths are on average 10.6% of their frequencies. Four-phonon collisions make 28% of the scattering of those that carry the heat.", "Half of the heat is carried by phonons below 66 cm⁻¹, and nine tenths below 240, in a spectrum that reaches 575. Half is carried by free paths of over 3.7 nm, in modes that hold 1.8% of the heat capacity. Half is carried by phonons that are faster than 2.5 km/s, and half by those that live longer than 1.2 ps. These medians follow whichever modes still carry the heat, so more scattering can raise them.", "By frequency, in steps of 50 cm⁻¹ from zero, the shares of the heat are 38, 32, 11, 7, 3, 2, 2 and 2%, with 3% above 400. By branch, counted from the lowest at each wavevector, the first 6 carry 33, 20, 7, 5, 3 and 4%, and the other 30 together 27%.", "These are the 8 modes with the largest shares of the heat on this mesh of 891 wavevectors, each with its number of equivalent wavevectors, its frequency, speed and lifetime, and their joint share: branch 1 at q = (0, 1/11, 1/9), ×4, 20 cm⁻¹, 2.8 km/s, 15 ps, 1.8%; branch 1 at q = (1/9, 1/11, −1/9), ×4, 16 cm⁻¹, 2.7 km/s, 15 ps, 1.7%; branch 1 at q = (1/9, 0, 0), ×2, 18 cm⁻¹, 2.8 km/s, 22 ps, 1.5%; branch 1 at q = (0, 0, 1/9), ×2, 15 cm⁻¹, 2.3 km/s, 32 ps, 1.4%; branch 2 at q = (1/9, 1/11, 0), ×4, 29 cm⁻¹, 3.3 km/s, 7.1 ps, 1.2%; branch 2 at q = (0, 1/11, 1/9), ×4, 30 cm⁻¹, 3.4 km/s, 6.5 ps, 1.2%; branch 1 at q = (0, 1/11, 0), ×2, 16 cm⁻¹, 2.5 km/s, 19 ps, 1.1%; branch 2 at q = (1/9, 0, 0), ×2, 24 cm⁻¹, 3.8 km/s, 8.1 ps, 1.1%. The modes nearest Γ also stand for the longer waves that the mesh misses, so their shares, and those of the lowest frequencies, depend on the mesh. The four-phonon rates are sampled at random, so the lifetime and share of a mode that is scattered mostly that way can be far off.", "It would be 28% higher without four-phonon scattering, the same with one isotope of each element, and the same by relaxation times, which treat every collision as resisting the flow. Tunnelling between modes gives 38% of it, or 0.72 W/(m K), which is left out of the shares of the heat above. Our own correction for the longest sound waves, which phono3py's mesh samples poorly, gives 6% of the conductivity. In grains of 100 nm, whose walls scatter every phonon, it is 1.82 W/(m K), or 94% as much. That includes 0.73 W/(m K) of tunnelling, which was calculated again with the walls' scattering added to the modes' widths. Of the heat in those grains, tunnelling aside, half is carried below 71 cm⁻¹ and nine tenths below 258, and the lowest three branches carry 57%. With tunnelling, the conductivity within such a grain is 2.38 W/(m K) along a, 1.61 along b and 1.42 along c. Tunnelling isn't calculated again for the mean values without four-phonon scattering and with one isotope of each element, but is held at 0.72 W/(m K).", "By the fitted force constants, the lowest optical mode at Γ is 48 cm⁻¹, with 100% of its kinetic energy on F (64% on F2 and 36% on F1); and the lowest mode of the waves that double the cell, at q = (0, 0, 1/2), is 59 cm⁻¹, moving the atoms mostly along a, with 42% of its kinetic energy on F (24% on F2 and 18% on F1), 30% on Cr and 28% on Mn. A mode can be low because its atoms are heavy, so these shares needn't show which atom is held most loosely.", "At 600 K its phonons are strongly damped. Heat then also shifts their frequencies, which is left out, and can change the value by a third or more.", "A separate calculation of its harmonic spectrum, by frozen waves, found no imaginary mode at its own wavevectors.", "The remaining notes are on the crystal's structure and ground state.", "The lowest calculated mixture of competing phases rests on the fitted energy of Cr, with which that metal's compounds are usually off by 0.1 eV for each of its atoms, and seldom by over 0.3. Alloys and other metal-rich compounds of Cr are left out in r²SCAN+U, and one of them might lower the mixture."]}, "run_times": {"this_property": ["Drawing of randomly displaced supercells: 1 s on 4 vCPUs (AMD EPYC).", "r²SCAN+U single point, 90 runs (spin-polarised): from 10 s (48 atoms, 6 k-points) to 35 s (60 atoms, 2×2×2 k-mesh) on 16 vCPUs (AMD EPYC), summing to 32 min.", "r²SCAN+U single point, 32 runs (spin-polarised): from 31 s (36 atoms, 6 k-points) to 41 s (36 atoms, 2×2×2 k-mesh) on 4 vCPUs (AMD EPYC), summing to 20 min.", "PBEsol+U single point, 4 runs (12 atoms, spin-polarised): from 9 s (36 k-points, light settings) to 13 s (60 k-points) on 4 vCPUs (AMD EPYC), summing to 42 s.", "PBEsol+U single point (12 atoms, 240 k-points, spin-polarised): 16 s on 16 vCPUs (AMD EPYC).", "PBEsol+U search for the lowest filling of the orbitals, 2 runs (12 atoms, 3×3×3 k-mesh, spin-polarised, light settings): 9 to 10 s each on 4 vCPUs (AMD EPYC).", "PBEsol+U relaxation (12 atoms, 60 k-points, spin-polarised, 6 steps): 13 s on 16 vCPUs (AMD EPYC).", "PBEsol+U single point with band energies, 2 runs (12 atoms, 240 k-points, spin-polarised): 13 s (bands at 16 k-points) and 23 s (bands at 206 k-points) on 16 vCPUs (AMD EPYC).", "PBEsol+U DFPT permittivity and Born charges with their ground state (12 atoms, 100 k-points, further k-points of its own for the field's response, spin-polarised): 42 s on 16 vCPUs (AMD EPYC).", "phono3py and FourPhonon, phonon Boltzmann transport with three-phonon scattering and randomly sampled four-phonon processes, after a fit of force constants to given forces (12 atoms, 891 three-phonon q-points): 8.6 min on 16 vCPUs (AMD EPYC).", "Together these used 13 vCPU-hours."]}}